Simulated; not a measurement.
{"title": "H₂O breaking the Si–O back bond of (*O)₂Si(OH)₂, with NH₃ as the proton's relay, on amorphous SiO₂ with 4.1 OH per nm² (after 1 H₂O), at site 1", "sort": "cleavage of a back bond", "process": "chemical etching, by neutral molecules or atoms in a vacuum, with no ions, light or solvent", "equation": "(*O)₂Si(OH)₂ + H₂O(g) + NH₃(g) → (*O)Si(OH)₃ + *OH + NH₃(g)", "notation": "A star marks an atom that is bound to the rest of the solid, a dot a dangling bond, and (g) one molecule or atom in the gas.", "surface": "amorphous SiO₂ with 4.1 OH per nm². The surface had already been through (*O)₃Si(OH) + H₂O(g) → (*O)₂Si(OH)₂ + *OH. Each earlier step gave the lowest such product that a search found, whatever its barrier. The values are those of this slab's site 1 alone, and a glass's other sites can differ widely, even with the same formula.", "molecules": ["H₂O, water", "NH₃, ammonia"], "series": [{"series": "A molecule breaks one of a surface atom's bonds (the etchant: H₂O; the surface: amorphous SiO₂ with 4.1 OH per nm²; the site: 1; the bond: to *O (a back bond); the atom's end groups: (OH)₂; the atom's bonds to the solid: 2; the earlier steps: 1 × H₂O)", "what_changes": "the proton's relay", "here": "NH₃"}, {"series": "A molecule breaks one of a surface atom's bonds (the etchant: H₂O; the proton's relay: NH₃; the atom's end groups: (OH)₂; the atom's bonds to the solid: 2; the earlier steps: 1 × H₂O; the kind of bond: one to the solid)", "what_changes": "the surface and its site, and where an atom has unlike bonds the one that breaks", "here": "amorphous SiO₂ with 4.1 OH per nm²; site 1; (*O)₂Si(OH)₂; bond to *O (a back bond)"}, {"series": "A molecule breaks one of a surface atom's bonds (the etchant: H₂O; the proton's relay: NH₃; the surface: amorphous SiO₂ with 4.1 OH per nm²; the site: 1; the atom's end groups at first: (OH); the kind of bond: one to the solid; the earlier steps' gas: H₂O)", "what_changes": "the number of earlier steps on that atom", "here": "1, (*O)₂Si(OH)₂, bond to *O (a back bond)"}], "method": {"slab": "The slab was cut from a glass that the learned potential PET-MAD-S 1.6 quenched from the melt, and that r²SCAN+rVV10 relaxed to zero stress. Its lower part is held, and the cut bonds there are capped with H or OH. That potential chose which silanols to condense, and annealed the top, and r²SCAN+rVV10 then chose among several forms. For this record DFT relaxed all but the 34 held atoms of the slab's 104 (Si₂₉H₁₄O₆₁), in a periodic cell of 12.05 by 12.04 Å at 91° (1.45 nm²) that is 27.5 Å high. The cell's sides and the held atoms' places were set beforehand, with our DFT code, another plane-wave PAW code.", "dft": "Plane-wave PAW DFT in VASP 6.6.1, with a cutoff of 500 eV, the Γ point alone, Gaussian smearing of 0.01 eV and a dipole correction. Each gas is one molecule in a box, at the same cutoff. The PAW datasets are VASP's H_GW, N_GW_new, O_GW_new and Si, whose projectors are applied in real space on slabs. Structures were converged on r²SCAN+rVV10's own forces, to 0.03 eV/Å unless a doubt says otherwise, by our optimiser, in which a learned potential only chooses the next point. Each energy is then a single point from a fresh start, with its total moment held at a whole number. Where a closed shell on a slab had orbitals that polarise easily, or a narrow gap, a start with opposed moments was tried too, and a triplet if that won, if the gap was narrow or, in r²SCAN+rVV10, if one atom had filled and empty levels close together. A molecule with a small gap was tried at other total moments. Other methods began from r²SCAN+rVV10's moments, and on a slab kept an open shell's total. The lowest state is given, and that search can miss a lower one. The values in HSE06-D3(BJ), rev-vdW-DF2 and RPBE are such single points on r²SCAN+rVV10's structures, and not those methods' own minima or saddles. RPBE has no dispersion term, so can put a state that dispersion binds, as it does a large adsorbed molecule, far too high. Short launches in RPBE start each run, seed its spins, and print the charges of r²SCAN+rVV10's orbitals, which they then hold still. Their energies and forces, of which VASP can warn, aren't used. HSE06's exact exchange is on VASP's coarser grid (PRECFOCK = Fast), which by an estimate puts about 1% of such cases off by 0.02 to 0.05 eV, or over 10% of a small value.", "search": "Paths were searched with the potential PET-MAD (PET-MAD-S 1.6, learned from r²SCAN without spin), with D3(BJ) added. From 2 choices of reacting atoms it relaxed 179 poses with the bonds half made, tried to climb from 28 of them to saddles, and drove the bonds from 16 other starts, and found 23 paths, repeats included. 5 of the lowest paths were then tried in DFT. The record gives one that runs downhill from the gas if there is one, and otherwise the lowest, preferring those without side reactions. Each saddle has a negative curvature in DFT, and was followed down on both sides. A lower path, or another reaction altogether, may exist. Any barrier between the gas and the path's start wasn't searched for in DFT. Beside those counts, a second search from 40 new starts, with another learned potential, offered DFT two further paths. The lowest product was also sought by a second search, from new starts. Adsorbed forms were then sought again, by 236 relaxations on PET-MAD, this time also keeping those in which a proton passes to a base. DFT relaxed none of the new forms.", "clusters": "A value “on a cluster” is the slab's in HSE06-D3(BJ), plus the named method's less HSE06-D3(BJ)'s on H11NO5Si2, which is cut from each structure around the reacting atoms, with H on its 4 cut bonds. A gas is its own cluster. Those runs are PySCF's, all-electron and scalar-relativistic (X2C), with density fitting and no counterpoise correction. The functionals are in x2c-TZVPPall with added diffuse functions, and the VV10 and rVV10 terms are evaluated on densities that were converged without them. CCSD(T) is on restricted Hartree–Fock orbitals in x2c-TZVPPall, with a frozen core, and without the empty natural orbitals that MP2 and HSE06 hardly fill. MP2 adds those orbitals and the step to x2c-QZVPPall with diffuse functions, without extrapolating. Whatever the cluster leaves out, such as most of a molecule's binding by dispersion, stays the hybrid's. As a test of the cut, the change from r²SCAN+rVV10 to HSE06-D3(BJ) in the barrier differs by 0.01 eV between cluster and slab, or 1% of that value. In six steps of deposition, ωB97M-V's values on a cluster lay a mean 0.07 eV (6%) from its values on the whole slab in our DFT code, mostly binding more, and 0.19 eV (25%) for one adsorption.", "zero_point_terms": "They are harmonic, from the vibrations of 15 atoms at and around the reacting bonds, with all the others held. DFT's are from central differences of 0.03 Å, which soften the turning of an X–H, so that a free H₂'s or HF's reads up to about 200i cm⁻¹. "}, "known_errors": ["Where 17 saddles from the same search were set against experiments, mostly for small molecules on silicon and metals, r²SCAN+rVV10's energy from the gas was off by 0.38 eV on average (70% of their mean size), and too low in 16. Against seven measured activation energies of eliminations from silanes, halodisilanes and germanes in the gas, r²SCAN+rVV10 with zero-point terms was off by 0.18 eV on average (8%), and missed our mark on the changes between like reactions (0.28 eV off, or about 100% of their mean size). On those molecules ωB97M-V (7%) and CCSD(T) (5%) met our marks. The highest step of one atom's removal didn't predict the measured activation energies of eight whole etches of Si and SiO₂, and missed our mark. Three of those, all by halogens or their atoms, had a stage for which no path to a stable product was found, and the other five were off by 0.8 eV on average (about 80%). These checks, and any counts of repeated searches, are from calculations in our DFT code, another code. The quickest 26 of 28 steps that were searched afresh in both codes had the same sort of outcome, though in one a search found only a part of the path. Their r²SCAN+rVV10 barriers and other energies differed by a mean 0.018 eV (under 2%), and by at most 0.05 eV but for two reaction energies (0.13 and 0.28 eV), whose searches probably found different products. The other 2 weren't compared.", "In a random 44 steps with a whole barrier, a harder search from another seed moved that by a mean 0.04 eV (3%), and lowered no highest saddle by over 0.05 eV, but in two it found only a barrier 0.3 or 0.5 eV (5 or 48%) higher. Of eight with a partial or stray path, it lowered one by 1.05 eV (75% of those barriers' mean). Of 11 with no barrier, it gave a saddle in one. ", "Energies are electronic ones, extrapolated to no smearing, with no zero-point, thermal or entropy terms and no spin–orbit coupling. They hold for this slab and coverage, and the slab's size wasn't varied for this case.", "A lower adsorbed form may still lie nearby. ", "A surface that earlier steps prepared may not be in its lowest form. "], "doubts": ["This is one patch of 1.5 nm² of one glass, whose sites differ from each other and from other patches'. It has strained small rings, and hollows about 5 Å deep.", "Some of these results are doubtful; see the notes after them."], "reacting_bonds": {"mechanism_searched": "The reacting Si atom gains OH, and the O atom from which it parts gains H. The proton goes by way of NH₃, which takes it and gives up one of its own.", "site_and_mechanism": "by a relay", "bonds_to_form": ["Si74–O105", "N108–H106", "O63–H109"], "bonds_to_break": ["O105–H106", "N108–H109", "Si74–O63"]}, "outcome": "Two saddles were found on the path. The step's largest rise is from the adsorbed complex to the products apart.", "values": [{"quantity": "barrier", "definition": "The energy of saddle 2 less that of the adsorbed complex. It's the path's largest rise from a minimum to a later saddle. The path itself starts 0.57 eV above the latter, and no barrier between those two was calculated. Each method takes its own largest such value, among the sound states that it calculated, so in rev-vdW-DF2 it's from the adsorbed complex to saddle 1.", "eV": {"r²SCAN+rVV10": 1.11, "CCSD(T) on a cluster": 1.3, "HSE06-D3(BJ)": 1.23, "rev-vdW-DF2": 1.08, "RPBE": 1.25, "ωB97M-V on a cluster": 1.2}, "agreement": "The slab's 3 methods with dispersion span 0.15 eV, or 14% of r²SCAN+rVV10's value.", "zero_point_term_to_add_eV": {"r²SCAN+rVV10": -0.02}}, {"quantity": "saddle's energy from the gas", "definition": "The energy of saddle 2 less that of the reactants apart. It's negative where the saddle lies below the gas's level. Each method takes its own largest such value, among the sound states that it calculated, so in rev-vdW-DF2 it's from the reactants apart to saddle 1.", "eV": {"r²SCAN+rVV10": -0.53, "CCSD(T) on a cluster": -0.22, "HSE06-D3(BJ)": -0.36, "rev-vdW-DF2": -0.48, "RPBE": 0.61, "ωB97M-V on a cluster": -0.33}, "agreement": "The slab's 3 methods with dispersion agree on the sign, and span 0.17 eV, or 32% of r²SCAN+rVV10's value. RPBE, without dispersion, has the opposite sign to r²SCAN+rVV10.", "zero_point_term_to_add_eV": {"r²SCAN+rVV10": 0.17}}, {"quantity": "reverse barrier", "definition": "The energy of saddle 1 less that of intermediate 1. It's the largest such rise on the way back from the path's end. Each method takes its own largest such value, among the sound states that it calculated, so in RPBE it's from the path's end to saddle 2.", "eV": {"r²SCAN+rVV10": 0.52, "CCSD(T) on a cluster": 0.5, "HSE06-D3(BJ)": 0.49, "rev-vdW-DF2": 0.53, "RPBE": 0.64, "ωB97M-V on a cluster": 0.51}, "agreement": "The slab's 3 methods with dispersion span 0.04 eV, or 8% of r²SCAN+rVV10's value.", "zero_point_term_to_add_eV": {"r²SCAN+rVV10": -0.09}}, {"quantity": "largest rise", "definition": "Each method's own largest rise from one state to a later one, between the reactants and the products, among the states that it calculated. In r²SCAN+rVV10 it's from the adsorbed complex to the products apart. In r²SCAN+rVV10 its surface after the step lies 0.26 eV above the lowest product found, so a better way to the gas may need up to that much less.", "eV": {"r²SCAN+rVV10": 1.38, "CCSD(T) on a cluster": 1.39, "HSE06-D3(BJ)": 1.43, "rev-vdW-DF2": 1.35, "RPBE": 1.25, "ωB97M-V on a cluster": 1.36}, "agreement": "The slab's 3 methods with dispersion span 0.08 eV, or 6% of r²SCAN+rVV10's value.", "zero_point_term_to_add_eV": {"r²SCAN+rVV10": -0.12}}, {"quantity": "adsorption energy", "definition": "The energy of the adsorbed complex less that of the reactants apart. It's negative where the gas binds, before it reacts. Only places near the reacting sites were searched.", "eV": {"r²SCAN+rVV10": -1.63, "CCSD(T) on a cluster": -1.51, "HSE06-D3(BJ)": -1.59, "rev-vdW-DF2": -1.57, "RPBE": -0.64, "ωB97M-V on a cluster": -1.53}, "agreement": "The slab's 3 methods with dispersion agree on the sign, and span 0.06 eV, or 4% of r²SCAN+rVV10's value. RPBE, without dispersion, has the same sign as r²SCAN+rVV10.", "zero_point_term_to_add_eV": {"r²SCAN+rVV10": 0.19}}, {"quantity": "reaction energy", "definition": "The energy of the products apart less that of the reactants apart. It's negative where the step releases energy. The surface after was relaxed from this path's end, and may not be in its lowest form.", "eV": {"CCSD(T) on a cluster": -0.12, "HSE06-D3(BJ)": -0.16, "rev-vdW-DF2": -0.21, "RPBE": -0.05, "ωB97M-V on a cluster": -0.16}, "zero_point_term_to_add_eV": {"r²SCAN+rVV10": 0.07}}, {"quantity": "reaction energy to the lowest product found", "definition": "The same equation's energy, to the lowest product found, which another step's search on this surface had reached, and DFT relaxed again here. No path to that product was calculated. This case's series take this value. Its route or site: by a relay. In it Si74 is bonded to O98, O63, O102 and O105; O77 is bonded to H109 and Si69; O105 is bonded to H107 and Si74; H109 is bonded to O77. r²SCAN+rVV10 chose that product, and in RPBE the record's other one is lower.", "eV": {"r²SCAN+rVV10": -0.51, "HSE06-D3(BJ)": -0.42, "rev-vdW-DF2": -0.42}}, {"quantity": "reaction energy before anything leaves", "definition": "The energy of the path's end less that of the reactants apart.", "eV": {"r²SCAN+rVV10": -0.84, "CCSD(T) on a cluster": -0.6, "HSE06-D3(BJ)": -0.71, "rev-vdW-DF2": -0.77, "RPBE": -0.03, "ωB97M-V on a cluster": -0.66}, "agreement": "The slab's 3 methods with dispersion agree on the sign, and span 0.13 eV, or 15% of r²SCAN+rVV10's value.", "zero_point_term_to_add_eV": {"r²SCAN+rVV10": 0.14}}, {"quantity": "desorption energy of what leaves", "definition": "The energy of the products apart less that of the path's end. It includes the surface's relaxation afterwards, and no barrier to it was searched for. In r²SCAN+rVV10 its surface after the step lies 0.26 eV above the lowest product found, so a better way to the gas may need up to that much less.", "eV": {"r²SCAN+rVV10": 0.59, "CCSD(T) on a cluster": 0.48, "HSE06-D3(BJ)": 0.55, "rev-vdW-DF2": 0.56, "RPBE": -0.02, "ωB97M-V on a cluster": 0.5}, "agreement": "The slab's 3 methods with dispersion agree on the sign, and span 0.04 eV, or 7% of r²SCAN+rVV10's value.", "zero_point_term_to_add_eV": {"r²SCAN+rVV10": -0.06}}], "rate_constants": {"about": "log₁₀ of rates in s⁻¹ over one saddle at one site, by harmonic transition-state theory. Each takes its method's energies, and r²SCAN+rVV10's quantum vibrations of the atoms that the zero-point terms cover, with those under 50 cm⁻¹ raised to that. The spread is that of the methods with dispersion. It isn't the whole error, since tunnelling, other paths, anharmonic motion and the other atoms' entropy are left out. None is given where a barrier is too low for the theory, or from a molecule that the method binds by under 3kT. They haven't been checked against measurements, and aren't rates of growth or etching.", "tables": [{"of": "From the adsorbed complex over saddle 2. The molecule can desorb instead, so this doesn't rank gases by how readily they react. The products lie above this saddle, so the whole step can be far slower.", "rates": [{"celsius": 25, "log10_per_second": {"r²SCAN+rVV10": -6.0, "CCSD(T) on a cluster": -9.2, "HSE06-D3(BJ)": -8.2, "rev-vdW-DF2": -5.4, "RPBE": -8.5, "ωB97M-V on a cluster": -7.6}, "spread_in_decades": 3.8}, {"celsius": 250, "log10_per_second": {"r²SCAN+rVV10": 1.8, "CCSD(T) on a cluster": -0.1, "HSE06-D3(BJ)": 0.5, "rev-vdW-DF2": 2.1, "RPBE": 0.4, "ωB97M-V on a cluster": 0.8}, "spread_in_decades": 2.2}, {"celsius": 600, "log10_per_second": {"r²SCAN+rVV10": 5.9, "CCSD(T) on a cluster": 4.8, "HSE06-D3(BJ)": 5.2, "rev-vdW-DF2": 6.1, "RPBE": 5.1, "ωB97M-V on a cluster": 5.4}, "spread_in_decades": 1.3}]}, {"of": "Backwards from intermediate 1 over saddle 1. The molecule can desorb instead, so this doesn't rank gases by how readily they react.", "rates": [{"celsius": 25, "log10_per_second": {"r²SCAN+rVV10": 5.7, "CCSD(T) on a cluster": 5.9, "HSE06-D3(BJ)": 6.1, "rev-vdW-DF2": 5.5, "RPBE": null, "ωB97M-V on a cluster": 5.8}, "spread_in_decades": 0.6}, {"celsius": 250, "log10_per_second": {"r²SCAN+rVV10": 8.9, "CCSD(T) on a cluster": 9.1, "HSE06-D3(BJ)": 9.2, "rev-vdW-DF2": 8.8, "RPBE": null, "ωB97M-V on a cluster": 9.0}, "spread_in_decades": 0.4}, {"celsius": 600, "log10_per_second": {"r²SCAN+rVV10": 10.7, "CCSD(T) on a cluster": 10.8, "HSE06-D3(BJ)": 10.8, "rev-vdW-DF2": 10.7, "RPBE": null, "ωB97M-V on a cluster": 10.8}, "spread_in_decades": 0.1}]}]}, "notes": ["Where two minima follow each other on the path, the saddle between them wasn't located. They can differ in conformation or in bonding."], "states": {"about": "All of these are r²SCAN+rVV10's, unless a key names another method. An atom's number is its place in the cell, and a bonded neighbour is any atom within about 1.3 times the sum of the covalent radii, which at a saddle can be a mere contact. Energies count from the surface before the step, with any arriving gas far away. An imaginary wavenumber is from DFT's curvature along a direction that the optimiser's model gave, so its size is roughly a lower limit. Stiff vibrations are the harmonic ones above 1300 cm⁻¹, of the atoms around the reacting bonds alone. A slab's gap and edges are those of the whole thin slab at its k-points, surface states and underside included, so they aren't the material's own. Where a molecule has no bound empty level, its LUMO is a state of its box. The dipole is the whole cell's, and is positive where its positive end is on top. Bader's charges are from VASP's smooth valence density, in basins that critic2 found, and in tests lay up to 0.23 e from those of our DFT code (about 6% of Si's, and 10% of H's). ", "in_order": [{"state": "the surface before the step", "is": "a minimum", "lengths_Å": {"Si74–O63": 1.63}, "stiff_vibrations_per_cm": [3512, 3830], "bonded_neighbours_Å": {"O63": "Si48 1.61, Si74 1.63", "Si74": "O77 1.61, O63 1.63, O98 1.63, O102 1.63"}, "bader_charges_e": {"O63": -1.63, "Si74": 3.24}, "gap_eV": {"r²SCAN+rVV10": 6.3, "HSE06-D3(BJ)": 7.39}, "band_edges_from_the_vacuum_eV": {"r²SCAN+rVV10": {"highest_filled": -8.05, "lowest_empty": -1.76}, "HSE06-D3(BJ)": {"highest_filled": -9.03, "lowest_empty": -1.64}}, "dipole_e_Å": -0.33, "angles_deg": {"Si74–O63–Si48": 131}}, {"state": "the first arriving gas", "is": "a molecule of H₂O", "lengths_Å": {"O105–H106": 0.96}, "stiff_vibrations_per_cm": [1629, 3778, 3882], "bonded_neighbours_Å": {"O105": "H106 0.96, H107 0.96", "H106": "O105 0.96"}, "bader_charges_e": {"O105": -1.25, "H106": 0.62}, "homo_lumo_gap_eV": {"r²SCAN+rVV10": 7.19, "HSE06-D3(BJ)": 7.95}}, {"state": "the second arriving gas", "is": "a molecule of NH₃", "lengths_Å": {"N108–H109": 1.01}, "stiff_vibrations_per_cm": [1663, 1665, 3449, 3570, 3574], "bonded_neighbours_Å": {"N108": "H110 1.01, H109 1.01, H111 1.01", "H109": "N108 1.01"}, "bader_charges_e": {"N108": -1.23, "H109": 0.41}, "homo_lumo_gap_eV": {"r²SCAN+rVV10": 6.21, "HSE06-D3(BJ)": 6.75}}, {"state": "the adsorbed complex", "is": "a minimum off the path, the lowest that was found with the gas whole, which may lie at another site", "energy_eV": -1.63, "lengths_Å": {"N108–H106": 3.88, "O105–H106": 0.96, "N108–H109": 1.02, "N108–H99": 1.64, "O105–H101": 1.66}, "bonded_neighbours_Å": {"H99": "O98 1.02", "H101": "O100 0.99", "O105": "H106 0.96, H107 0.98", "H106": "O105 0.96", "N108": "H111 1.02, H110 1.02, H109 1.02", "H109": "N108 1.02"}, "bader_charges_e": {"H99": 0.68, "H101": 0.71, "O105": -1.34, "H106": 0.67, "N108": -1.31, "H109": 0.46, "sum over the atoms from the gas": 0.09}, "gap_eV": {"r²SCAN+rVV10": 5.56, "HSE06-D3(BJ)": 6.56}, "dipole_e_Å": -0.48}, {"state": "the path's start", "is": "a minimum", "energy_eV": -1.06, "lengths_Å": {"Si74–O105": 3.9, "N108–H106": 1.73, "O63–H109": 3.2, "O105–H106": 1.01, "N108–H109": 1.02, "Si74–O63": 1.63}}, {"state": "saddle 1", "is": "a saddle", "energy_eV": -0.57, "lengths_Å": {"Si74–O105": 2.48, "N108–H106": 1.5, "O63–H109": 2.66, "O105–H106": 1.06, "N108–H109": 1.01, "Si74–O63": 1.65}, "angles_deg": {"H106–O105–Si74": 98, "O63–Si74–O105": 90, "O105–H106–N108": 171, "H109–N108–H106": 109, "N108–H109–O63": 104, "Si74–O63–H109": 114}, "bonded_neighbours_Å": {"O63": "Si48 1.62, Si74 1.65", "Si74": "O102 1.63, O77 1.63, O98 1.65, O63 1.65", "O105": "H107 0.96, H106 1.06", "H106": "O105 1.06", "N108": "H111 1.01, H109 1.01, H110 1.02", "H109": "N108 1.01"}, "bader_charges_e": {"O63": -1.63, "Si74": 3.23, "O105": -1.31, "H106": 0.65, "N108": -1.29, "H109": 0.48}, "gap_eV": {"r²SCAN+rVV10": 5.7, "HSE06-D3(BJ)": 6.7}, "dipole_e_Å": -0.37}, {"state": "intermediate 1", "is": "a minimum", "energy_eV": -1.09, "lengths_Å": {"Si74–O105": 1.83, "N108–H106": 1.06, "O63–H109": 2.17, "O105–H106": 1.64, "N108–H109": 1.02, "Si74–O63": 1.69}, "bonded_neighbours_Å": {"O63": "Si48 1.60, Si74 1.69", "Si74": "O98 1.68, O102 1.69, O63 1.69, O77 1.69, O105 1.83", "O105": "H107 0.96, Si74 1.83", "H106": "N108 1.06", "N108": "H110 1.02, H109 1.02, H111 1.03, H106 1.06", "H109": "N108 1.02"}, "bader_charges_e": {"O63": -1.62, "Si74": 3.25, "O105": -1.38, "H106": 0.59, "N108": -1.34, "H109": 0.51}, "gap_eV": {"r²SCAN+rVV10": 5.83, "HSE06-D3(BJ)": 6.95}, "dipole_e_Å": -0.57}, {"state": "intermediate 2", "is": "a minimum", "energy_eV": -0.56, "lengths_Å": {"Si74–O105": 1.71, "N108–H106": 1.02, "O63–H109": 1.54, "O105–H106": 2.17, "N108–H109": 1.08, "Si74–O63": 1.91}}, {"state": "saddle 2", "is": "a saddle", "energy_eV": -0.53, "lengths_Å": {"Si74–O105": 1.68, "N108–H106": 1.02, "O63–H109": 1.35, "O105–H106": 2.42, "N108–H109": 1.16, "Si74–O63": 2.19}, "angles_deg": {"H106–O105–Si74": 134, "O63–Si74–O105": 78, "O105–H106–N108": 100, "H109–N108–H106": 107, "N108–H109–O63": 175, "Si74–O63–H109": 110}, "bonded_neighbours_Å": {"O63": "Si48 1.59, Si74 2.19", "Si74": "O77 1.63, O102 1.65, O105 1.68, O98 1.68, O63 2.19", "O105": "H107 0.97, Si74 1.68", "H106": "N108 1.02", "N108": "H106 1.02, H110 1.02, H111 1.02, H109 1.16", "H109": "N108 1.16"}, "bader_charges_e": {"O63": -1.53, "Si74": 3.23, "O105": -1.46, "H106": 0.5, "N108": -1.31, "H109": 0.6}, "gap_eV": {"r²SCAN+rVV10": 5.38, "HSE06-D3(BJ)": 6.49}, "dipole_e_Å": -0.41}, {"state": "the path's end", "is": "a minimum", "energy_eV": -0.84, "lengths_Å": {"Si74–O105": 1.64, "N108–H106": 1.02, "O63–H109": 1.03, "O105–H106": 2.94, "N108–H109": 1.57, "Si74–O63": 3.12}, "bonded_neighbours_Å": {"O63": "H109 1.03, Si48 1.58", "Si74": "O77 1.61, O98 1.63, O102 1.63, O105 1.64", "O105": "H107 0.96, Si74 1.64", "H106": "N108 1.02", "N108": "H110 1.02, H106 1.02, H111 1.02", "H109": "O63 1.03"}, "bader_charges_e": {"O63": -1.51, "Si74": 3.23, "O105": -1.44, "H106": 0.43, "N108": -1.27, "H109": 0.67}, "gap_eV": {"r²SCAN+rVV10": 5.82, "HSE06-D3(BJ)": 6.73}, "dipole_e_Å": -0.12}, {"state": "the surface after the step", "is": "a minimum", "lengths_Å": {"Si74–O105": 1.64, "O63–H109": 0.97, "Si74–O63": 3.34}, "stiff_vibrations_per_cm": [3487, 3664, 3823, 3841], "bonded_neighbours_Å": {"O63": "H109 0.97, Si48 1.62", "Si74": "O98 1.62, O77 1.62, O102 1.63, O105 1.64", "O105": "H107 0.96, Si74 1.64", "H109": "O63 0.97"}, "bader_charges_e": {"O63": -1.48, "Si74": 3.23, "O105": -1.47, "H109": 0.69}, "gap_eV": {"r²SCAN+rVV10": 6.37, "HSE06-D3(BJ)": 7.46}, "band_edges_from_the_vacuum_eV": {"r²SCAN+rVV10": {"highest_filled": -8.12, "lowest_empty": -1.75}, "HSE06-D3(BJ)": {"highest_filled": -9.08, "lowest_empty": -1.62}}, "dipole_e_Å": -0.32}, {"state": "the leaving gas", "is": "a molecule of NH₃", "lengths_Å": {"N108–H106": 1.01}, "stiff_vibrations_per_cm": [1662, 1665, 3448, 3570, 3571], "bonded_neighbours_Å": {"H106": "N108 1.01", "N108": "H111 1.01, H106 1.01, H110 1.01"}, "bader_charges_e": {"H106": 0.41, "N108": -1.21}, "homo_lumo_gap_eV": {"r²SCAN+rVV10": 6.21, "HSE06-D3(BJ)": 6.75}}]}, "structures": {"about": "Positions in Å of the reacting groups and the atoms that hold them, with the vacuum along +z. The minima and saddles are r²SCAN+rVV10's. The slab is periodic in its plane, so two bonded atoms may be printed a cell apart.", "the path's start": "Si48 7.51 2.50 12.00; O63 6.69 3.02 13.29; Si74 6.58 2.40 14.79; O77 6.35 0.81 14.76; O98 5.27 3.05 15.53; O102 7.96 2.62 15.61; O105 5.86 5.46 17.09; H106 5.34 5.71 16.26; H107 5.59 4.54 17.23; N108 4.71 5.86 14.66; H109 5.50 5.90 14.03; H110 4.22 5.00 14.42; H111 4.09 6.63 14.41", "saddle 1": "Si48 7.45 2.49 12.07; O63 6.64 2.95 13.40; Si74 6.46 2.24 14.88; O77 6.66 0.63 14.70; O98 4.89 2.27 15.39; O102 7.78 2.48 15.82; O105 5.89 4.46 15.85; H106 5.28 4.81 15.06; H107 5.31 4.15 16.55; N108 4.50 5.10 13.81; H109 5.13 5.10 13.01; H110 3.84 4.35 13.66; H111 3.98 5.97 13.79", "saddle 2": "Si48 7.47 2.50 12.11; O63 6.68 3.07 13.36; Si74 6.60 2.25 15.39; O77 6.18 0.90 14.60; O98 6.25 1.79 16.96; O102 8.24 2.44 15.41; O105 5.70 3.66 15.55; H106 4.85 5.29 13.99; H107 5.31 3.62 16.44; N108 4.79 4.71 13.15; H109 5.67 3.96 13.20; H110 3.90 4.22 13.18; H111 4.79 5.32 12.33", "the path's end": "Si48 7.51 2.56 12.03; O63 6.79 3.19 13.29; Si74 6.56 1.80 16.07; O77 6.36 0.77 14.85; O98 6.10 1.12 17.48; O102 8.13 2.23 16.15; O105 5.66 3.17 15.93; H106 4.93 5.49 14.29; H107 5.09 3.32 16.68; N108 4.80 4.85 13.51; H109 6.01 3.87 13.30; H110 3.99 4.29 13.72; H111 4.58 5.43 12.70"}, "notes_on_the_results": {"doubts": ["The path's start lies 0.57 eV above the adsorbed complex. No path up to it was converged, so a higher saddle may lie there.", "Intermediate 2 lies 0.53 eV above intermediate 1. No path up to it was converged, so a higher saddle may lie there."]}, "run_times": ["search for the lowest product with the learned potential PET-MAD and D3(BJ), 3 runs (104 to 111 atoms): 766 to 1,032 s each on 16 vCPUs (AMD EPYC).", "relaxations with the learned potential PET-MAD and D3(BJ) (104 atoms): 776 s on 8 vCPUs (AMD EPYC).", "search for the step's paths with the learned potential PET-MAD and D3(BJ) (111 atoms): 9,722 s on 16 vCPUs (AMD EPYC).", "starts for a second search with the learned potential PET-MAD and D3(BJ) (111 atoms): 497 s on 8 vCPUs (AMD EPYC).", "searches for saddles and their ends with a learned potential, and not DFT (111 atoms): 106 s on one shared H100.", "single points on a second search's paths with the learned potential PET-MAD and D3(BJ) (111 atoms): 251 s on 4 vCPUs (AMD EPYC).", "first guesses at the step's saddles with the learned potential PET-MAD and D3(BJ) (107 atoms): 600 s on 16 vCPUs (AMD EPYC).", "relaxations with a learned potential, and not DFT (107 atoms): 62 s on one shared H100.", "checks of the proposed structures with the learned potential PET-MAD and D3(BJ) (107 atoms): 61 s on 8 vCPUs (AMD EPYC).", "search for adsorbed complexes with the learned potential PET-MAD and D3(BJ), 2 runs (111 atoms): 1,197 to 1,539 s each on 16 vCPUs (AMD EPYC).", "single points of a molecule or a capped cluster in HSE06-D3(BJ), ωB97M-V, r²SCAN+rVV10, in a triple-zeta basis, in PySCF, 10 runs (3 to 19 atoms): 11 to 144 s each on 8 vCPUs (AMD EPYC, Intel Xeon).", "CCSD(T) of a molecule or a capped cluster in a triple-zeta basis, with MP2 in a quadruple-zeta one, in PySCF, 4 runs (3 to 12 atoms): 6 to 140 s each on 8 vCPUs (AMD EPYC).", "CCSD(T) of a molecule or a capped cluster in a triple-zeta basis, with MP2 in a quadruple-zeta one, in PySCF, 6 runs (15 to 19 atoms): 240 to 572 s each on 16 vCPUs (AMD EPYC, Intel Xeon)."]}